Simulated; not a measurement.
{"formula": "Zn3Po2Se", "space_group": "Cc", "property": "orbital make-up of the electronic states", "method": {"name": "r²SCAN+rVV10, with Löwdin's projections of the states", "program": "our DFT code", "known_error": "In our tests on 61 crystals, our DFT code and VASP agreed within 0.05 eV on a centre and 1 point on a share nine times in ten, but another choice of orbitals often changes a share by 10 to 60% of itself, and typically moves a centre by 0.1 eV, or by 0.3 for an early metal's d and 0.7 for a metal's p."}, "notes": ["Our DFT code projects the states on free atoms' orbitals, made orthogonal by Löwdin's method, and our own script averages over energy, so counts and shares are approximate.", "A shell's centre is the mean energy of the middle 80% of its filled states, over all its element's atoms, and its marks are the means around their 10% and 90% points. Its count includes its share of the bonds, so a formally empty shell has one too.", "In our tests against measurement (in arXiv:1505.05245 and arXiv:2007.11150), r²SCAN put the d states of Zn and Cd 1.6 to 3.2 eV too high.", "Energies are from the valence-band top, and states are counted down to −17 eV. A shell may have gaps between its marks, so its centre is a mean and needn't be a level. Weight in a distant band can pull a mark far out, and the centre too.", "The shares of the highest filled and the lowest empty state are means over any states that are degenerate with them. Those within 0.3 eV can differ, since a flatter band nearby can outweigh that state.", "These states are calculated without spin–orbit coupling, which would split Po 6p and Se 4p, and could mix or swap the make-up of the band edges.", "The remaining notes are on the crystal's structure and ground state.", "Nearly all the compounds of Po from which the hull is built are copies of like elements' compounds, so a missing competing phase is likelier than usual.", "Without spin–orbit coupling, the gap in r²SCAN+rVV10 of a compound of Pb, Bi or Po can be far wider than the real one, as it is in PbTe and Bi₂Te₃.", "With spin–orbit coupling a gap in r²SCAN+rVV10 is usually too narrow, so it needn't be nearer the real one than the gap without."], "caution": "Some of these results are doubtful; see the notes after them.", "structure": {"cell": {"a": 7.427, "b": 12.878, "c": 7.416, "beta": 109.31}, "sites": [["Zn", "4a", 0, 0.0719, 0], ["Zn", "4a", 0.0077, 0.2339, 0.5279], ["Zn", "4a", 0.0404, 0.4176, 0.0291], ["Po", "4a", 0.3893, 0.0861, 0.1429], ["Po", "4a", 0.3914, 0.2535, 0.643], ["Se", "4a", 0.3911, 0.4222, 0.1447]], "relaxed_in": "r²SCAN+rVV10", "starting_structure": "a guess, made by putting other elements into another crystal's structure, with its cell estimated from like compounds, by learned potentials and a fit to DFT's volumes"}, "values": {"filled_shells": {"Zn 3d": {"electrons_per_atom": 10.0, "centre_eV": -7.05, "lower_mark_eV": -7.3, "upper_mark_eV": -6.8}, "Po 6p": {"electrons_per_atom": 5.0, "centre_eV": -2.29, "lower_mark_eV": -5.2, "upper_mark_eV": -0.7}, "Se 4p": {"electrons_per_atom": 5.1, "centre_eV": -3.33, "lower_mark_eV": -5.9, "upper_mark_eV": -1.4}}, "shares_within_0.3_eV_of_the_valence_band_top_percent": {"Po 6p": 77, "Se 4p": 14, "Zn 3d": 4, "the rest": 5}, "shares_within_0.3_eV_of_the_conduction_band_bottom_percent": {"Po 6p": 7, "Se 4p": 3, "the rest": 90}, "shares_of_the_highest_filled_state_percent": {"Po 6p": 79, "Se 4p": 14, "Zn 3d": 4, "the rest": 4}, "shares_of_the_lowest_empty_state_percent": {"the rest": 100}}, "ground_state": {"method": "r²SCAN+rVV10", "program": "our DFT code", "energy_above_hull_meV_per_atom": 23, "magnetic_order": "none"}, "notes_on_the_results": {"notes": ["At the conduction-band bottom the band is so light that few k-points lie near it, so the shares within 0.3 eV of it may be off by 10 points.", "The rest of the states lies in shells that aren't named, such as most elements' outer s, or in no orbital, as between the atoms. At the conduction-band bottom it is so large that the named shells are a poor description. Most metals' empty p shells aren't projected on, so their neighbours' counts and shares take in part of that weight."]}, "run_times": {"this_property": ["Our DFT code, r²SCAN+rVV10 single point with density of states (12 atoms, 5×5×5 k-mesh, 648-point k-mesh for the density of states): 3.7 min on 16 vCPUs (Intel Xeon)."]}}